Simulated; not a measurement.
{"material": "AgMg(110) on Nb₂C(0001) (anti-CdI₂ structure)", "family": "metal films on conducting carbides and nitrides", "design": {"metal": "AgMg(110)", "substrate": "Nb2C(0001)"}, "interface": "AgMg(110) on Nb₂C(0001) (anti-CdI₂ structure)", "metal_structure": "caesium chloride", "model": "A clean film on a clean face, at 0 K. It is strained to a common cell with at least six of its atoms to a layer, and never to a smaller one or a multiple of that, even where the two lattices match, so it usually meets the face at many different sites. The work of adhesion is the work to part them, or twice the metal's surface energy if that is less. The contact angle follows from it by the Young–Dupré equation.", "method": "r²SCAN+rVV10 with PAW at 450 eV, in the DFT code. The learned potential PET-MAD searched for the face's reconstruction and the film's placing, and DFT relaxed the lowest that it found, with the ceramic's lower half held and the film's outer layers rigid. There is no dipole correction. Each material's crystal and surface energy, and an insulator's band edges, were calculated once beforehand, and aren't among this design's timed runs.", "check_against_measurements": {"summary": "The work of adhesion was compared with published wetting, mostly read at second hand (Samsonov 1980, Xiao 1996, Nicholas 1998, Frage 2002, and others). Nearly all is of liquid drops, whose works were divided by 0.78, the median ratio of the liquids' measured tensions to the calculated surface energies. Only six pairs on these crystals were scored, too few for a verdict. Changes between Ag, Cu, Co and Ni on TiN were 0.89 J/m² off, against 1.68 for predicting none. The one change of substrate was 2.7 J/m² off, against a single doubtful angle for Co on ZrN, so the least change is supported only for a change of metal. On TiN and TiC, Ag, Cu, Co and Sn came out 0.5 to 1.2 J/m² too high. Pairs that reacted in the laboratory or were disputed were left out, though some are allowed here, such as Co on TiC. The angle was not scored, and the height is unchecked. Those six are all on the rock salt structure. Two that were found later, Cu on Mo₂C and Ag on Ti₂SnC, were missed by 0.1 and 0.2 J/m². The second was calculated to wet fully, so its value is just twice silver's surface energy. The other structures are unchecked, as are films of Sb, Bi and compounds.", "properties": {"work of adhesion": {"bar": "missed, with an error in a change of 1.30 J/m² where at most 0.45 was allowed, on 4 independent changes where 8 were needed", "least_change_taken_as_resolved": "1.5 J/m²"}}}, "warnings": ["The film is perfectly ordered, and none of its elements is let gather at a face. Its contact angle is only formal."], "work_of_adhesion_J_per_m2": 2.18, "work_to_part_J_per_m2": 3.21, "work_to_part_before_sides_relax_J_per_m2": 3.29, "work_to_part_by_PET_MAD_J_per_m2": 3.06, "given_back_as_sides_relax_J_per_m2": {"film": 0.06, "ceramic": 0.02}, "contact_angle_degrees": 0, "metal_surface_energy_J_per_m2": 1.09, "ceramic_surface_energy_mean_of_both_faces_J_per_m2": 2.88, "first_layer_above_highest_ceramic_atom_angstrom": 2.44, "first_layer_to_nearest_ceramic_atom": {"Ag–Nb": {"least_angstrom": 2.86, "mean_angstrom": 2.88, "film_atoms": 7, "film_atoms_near_the_least": 7, "near_means_within_angstrom": 0.35}, "Ag–C": {"least_angstrom": 3.67, "mean_angstrom": 3.79, "film_atoms": 7, "film_atoms_near_the_least": 7, "near_means_within_angstrom": 0.35}, "Mg–Nb": {"least_angstrom": 2.94, "mean_angstrom": 2.96, "film_atoms": 7, "film_atoms_near_the_least": 7, "near_means_within_angstrom": 0.35}, "Mg–C": {"least_angstrom": 3.77, "mean_angstrom": 3.88, "film_atoms": 7, "film_atoms_near_the_least": 7, "near_means_within_angstrom": 0.35}}, "in_the_top_angstrom_of_a_cell_of_the_bare_face": "1 Nb", "area_angstrom2": 110.1, "film_principal_strains": [0.0293, -0.0005], "angle_as_laid_between_film_shortest_in_plane_bond_and_face_shortest_repeat_degrees": 0.0, "k_mesh": [3, 2, 1], "crystals": ["Nb₂C is indexed in P-3m1, with a = 3.127 Å, c = 4.972 Å, as DFT relaxed it. It started from the Materials Project's entry mp-2318, which PET-MAD relaxed first.", "AgMg is indexed in Pm-3m, with a = 3.288 Å, as DFT relaxed it. It started from the Crystallography Open Database's entry 1509456, which PET-MAD relaxed first."], "structure_relaxed_by_PET_MAD": {"cell_angstrom": [[-1.563, 8.124, 0.0], [-12.508, -5.416, 0.0], [0.0, 0.0, 27.859]], "elements": ["Nb", "Nb", "Nb", "Nb", "Nb", "Nb", "Nb", "Nb", "Nb", "Nb", "Nb", "Nb", "Nb", "C", "C", "C", "C", "C", "C", "C", "C", "C", "C", "C", "C", "C", "Nb", "Nb", "Nb", "Nb", "Nb", "Nb", "Nb", "Nb", "Nb", "Nb", "Nb", "Nb", "Nb", "Nb", "Nb", "Nb", "Nb", "Nb", "Nb", "Nb", "Nb", "Nb", "Nb", "Nb", "Nb", "Nb", "C", "C", "C", "C", "C", "C", "C", "C", "C", "C", "C", "C", "C", "Nb", "Nb", "Nb", "Nb", "Nb", "Nb", "Nb", "Nb", "Nb", "Nb", "Nb", "Nb", "Nb", "Mg", "Mg", "Mg", "Mg", "Mg", "Mg", "Mg", "Ag", "Ag", "Ag", "Ag", "Ag", "Ag", "Ag", "Mg", "Mg", "Mg", "Mg", "Mg", "Mg", "Mg", "Ag", "Ag", "Ag", "Ag", "Ag", "Ag", "Ag", "Mg", "Mg", "Mg", "Mg", "Mg", "Mg", "Mg", "Ag", "Ag", "Ag", "Ag", "Ag", "Ag", "Ag", "Mg", "Mg", "Mg", "Mg", "Mg", "Mg", "Mg", "Ag", "Ag", "Ag", "Ag", "Ag", "Ag", "Ag"], "positions_angstrom": [[-9.381, -1.805, 5.5], [-10.944, 0.903, 5.5], [-6.254, -1.805, 5.5], [-7.817, 0.903, 5.5], [-9.381, 3.611, 5.5], [-4.69, 0.903, 5.5], [-6.254, 3.611, 5.5], [-1.564, 0.903, 5.5], [-3.127, 3.611, 5.5], [-4.69, 6.319, 5.5], [-10.944, -4.513, 5.5], [-12.508, -1.805, 5.5], [-1.564, 6.319, 5.5], [-10.944, -2.708, 6.696], [-12.508, 0.0, 6.696], [-7.817, -2.708, 6.696], [-9.381, 0.0, 6.696], [-10.944, 2.708, 6.696], [-6.254, 0.0, 6.696], [-7.817, 2.708, 6.696], [-3.127, 0.0, 6.696], [-4.69, 2.708, 6.696], [-6.254, 5.416, 6.696], [-12.508, -5.416, 6.696], [-1.563, 2.708, 6.696], [-3.127, 5.416, 6.696], [-10.944, -0.903, 7.938], [-12.508, 1.805, 7.938], [-7.817, -0.903, 7.938], [-9.381, 1.805, 7.938], [-9.381, -3.611, 7.938], [-6.254, 1.805, 7.938], [-7.817, 4.513, 7.938], [-3.127, 1.805, 7.938], [-4.69, 4.513, 7.938], [-4.69, -0.903, 7.938], [-12.508, -3.611, 7.938], [-1.564, 4.513, 7.938], [-3.127, 7.221, 7.938], [-9.37, -1.808, 10.47], [-10.937, 0.915, 10.463], [-6.23, -1.815, 10.483], [-7.798, 0.885, 10.472], [-9.358, 3.602, 10.468], [-4.68, 0.914, 10.493], [-6.235, 3.606, 10.481], [-1.564, 0.944, 10.48], [-3.131, 3.646, 10.494], [-4.682, 6.34, 10.485], [-10.948, -4.486, 10.473], [-12.509, -1.768, 10.473], [-1.574, 6.36, 10.484], [-10.939, -2.691, 11.716], [-12.508, 0.046, 11.711], [-7.795, -2.729, 11.7], [-9.367, -0.025, 11.696], [-10.924, 2.715, 11.691], [-6.242, -0.018, 11.721], [-7.8, 2.674, 11.702], [-3.13, 0.026, 11.725], [-4.695, 2.72, 11.744], [-6.245, 5.405, 11.719], [-0.01, 0.052, 11.734], [-1.572, 2.761, 11.723], [-3.139, 5.461, 11.749], [-10.963, -0.882, 12.933], [-12.5, 1.871, 12.927], [-7.802, -0.954, 12.95], [-9.383, 1.756, 12.922], [-9.365, -3.621, 12.929], [-6.253, 1.764, 12.973], [-7.811, 4.453, 12.944], [-3.123, 1.844, 12.961], [-4.696, 4.531, 12.986], [-4.682, -0.922, 12.959], [-12.528, -3.535, 12.963], [-1.562, 4.593, 12.958], [-3.137, 7.295, 12.982], [-2.617, 3.466, 15.443], [-9.447, -0.68, 15.427], [-13.792, 1.09, 15.42], [-3.917, 0.466, 15.444], [-8.084, 2.479, 15.439], [-10.871, -3.907, 15.421], [-6.776, 5.565, 15.447], [-12.346, -1.454, 15.431], [-6.623, -0.035, 15.422], [-10.936, 1.782, 15.381], [-13.703, -4.488, 15.437], [-5.337, 3.017, 15.416], [-7.971, -3.14, 15.418], [-4.057, 6.033, 15.411], [-12.938, -2.902, 17.75], [-7.363, -1.647, 17.741], [-11.596, 0.221, 17.704], [-1.776, -0.57, 17.758], [-6.018, 1.447, 17.756], [-10.27, 3.348, 17.71], [-4.678, 4.504, 17.757], [-14.38, -0.387, 17.735], [-8.816, 0.86, 17.705], [-13.06, 2.703, 17.699], [-3.215, 1.965, 17.758], [-7.486, 3.974, 17.736], [-10.155, -2.28, 17.671], [-4.573, -1.077, 17.755], [-2.544, 3.525, 20.035], [-9.468, -0.73, 20.035], [-13.711, 1.204, 20.035], [-3.884, 0.43, 20.035], [-8.128, 2.364, 20.035], [-10.808, -3.825, 20.035], [-6.788, 5.459, 20.035], [-12.26, -1.311, 20.035], [-6.676, -0.15, 20.035], [-10.919, 1.784, 20.035], [-13.6, -4.406, 20.035], [-5.336, 2.945, 20.035], [-8.016, -3.245, 20.035], [-3.996, 6.04, 20.035], [-12.93, -2.858, 22.359], [-7.346, -1.698, 22.359], [-11.59, 0.237, 22.359], [-1.762, -0.537, 22.359], [-6.006, 1.397, 22.359], [-10.249, 3.332, 22.359], [-4.666, 4.492, 22.359], [-14.381, -0.343, 22.359], [-8.798, 0.817, 22.359], [-13.041, 2.751, 22.359], [-3.214, 1.978, 22.359], [-7.458, 3.912, 22.359], [-10.138, -2.278, 22.359], [-4.554, -1.117, 22.359]]}, "structure_relaxed_by_DFT": {"cell_angstrom": [[-1.563, 8.124, 0.0], [-12.508, -5.416, 0.0], [0.0, 0.0, 27.859]], "elements": ["Nb", "Nb", "Nb", "Nb", "Nb", "Nb", "Nb", "Nb", "Nb", "Nb", "Nb", "Nb", "Nb", "C", "C", "C", "C", "C", "C", "C", "C", "C", "C", "C", "C", "C", "Nb", "Nb", "Nb", "Nb", "Nb", "Nb", "Nb", "Nb", "Nb", "Nb", "Nb", "Nb", "Nb", "Nb", "Nb", "Nb", "Nb", "Nb", "Nb", "Nb", "Nb", "Nb", "Nb", "Nb", "Nb", "Nb", "C", "C", "C", "C", "C", "C", "C", "C", "C", "C", "C", "C", "C", "Nb", "Nb", "Nb", "Nb", "Nb", "Nb", "Nb", "Nb", "Nb", "Nb", "Nb", "Nb", "Nb", "Mg", "Mg", "Mg", "Mg", "Mg", "Mg", "Mg", "Ag", "Ag", "Ag", "Ag", "Ag", "Ag", "Ag", "Mg", "Mg", "Mg", "Mg", "Mg", "Mg", "Mg", "Ag", "Ag", "Ag", "Ag", "Ag", "Ag", "Ag", "Mg", "Mg", "Mg", "Mg", "Mg", "Mg", "Mg", "Ag", "Ag", "Ag", "Ag", "Ag", "Ag", "Ag", "Mg", "Mg", "Mg", "Mg", "Mg", "Mg", "Mg", "Ag", "Ag", "Ag", "Ag", "Ag", "Ag", "Ag"], "positions_angstrom": [[-9.381, -1.805, 5.5], [-10.944, 0.903, 5.5], [-6.254, -1.805, 5.5], [-7.817, 0.903, 5.5], [-9.381, 3.611, 5.5], [-4.69, 0.903, 5.5], [-6.254, 3.611, 5.5], [-1.564, 0.903, 5.5], [-3.127, 3.611, 5.5], [-4.69, 6.319, 5.5], [-10.944, -4.513, 5.5], [-12.508, -1.805, 5.5], [-1.564, 6.319, 5.5], [-10.944, -2.708, 6.696], [-12.508, 0.0, 6.696], [-7.817, -2.708, 6.696], [-9.381, 0.0, 6.696], [-10.944, 2.708, 6.696], [-6.254, 0.0, 6.696], [-7.817, 2.708, 6.696], [-3.127, 0.0, 6.696], [-4.69, 2.708, 6.696], [-6.254, 5.416, 6.696], [-12.508, -5.416, 6.696], [-1.563, 2.708, 6.696], [-3.127, 5.416, 6.696], [-10.944, -0.903, 7.938], [-12.508, 1.805, 7.938], [-7.817, -0.903, 7.938], [-9.381, 1.805, 7.938], [-9.381, -3.611, 7.938], [-6.254, 1.805, 7.938], [-7.817, 4.513, 7.938], [-3.127, 1.805, 7.938], [-4.69, 4.513, 7.938], [-4.69, -0.903, 7.938], [-12.508, -3.611, 7.938], [-1.564, 4.513, 7.938], [-3.127, 7.221, 7.938], [-9.364, -1.811, 10.439], [-10.93, 0.916, 10.44], [-6.228, -1.824, 10.448], [-7.792, 0.878, 10.443], [-9.357, 3.596, 10.441], [-4.674, 0.905, 10.458], [-6.232, 3.596, 10.455], [-1.557, 0.938, 10.457], [-3.123, 3.64, 10.458], [-4.678, 6.331, 10.462], [-10.938, -4.487, 10.442], [-12.5, -1.769, 10.449], [-1.562, 6.358, 10.451], [-10.922, -2.687, 11.68], [-12.498, 0.05, 11.684], [-7.787, -2.738, 11.665], [-9.35, -0.022, 11.661], [-10.918, 2.717, 11.669], [-6.237, -0.029, 11.683], [-7.795, 2.667, 11.665], [-3.124, 0.021, 11.697], [-4.688, 2.712, 11.702], [-6.243, 5.395, 11.685], [0.008, 0.051, 11.695], [-1.564, 2.761, 11.694], [-3.127, 5.457, 11.706], [-10.944, -0.881, 12.884], [-12.495, 1.867, 12.89], [-7.797, -0.969, 12.896], [-9.37, 1.754, 12.88], [-9.359, -3.622, 12.886], [-6.246, 1.756, 12.921], [-7.804, 4.445, 12.892], [-3.119, 1.848, 12.909], [-4.685, 4.527, 12.936], [-4.679, -0.926, 12.908], [-12.513, -3.534, 12.905], [-1.556, 4.594, 12.9], [-3.125, 7.293, 12.93], [-2.646, 3.501, 15.425], [-9.437, -0.718, 15.407], [-13.832, 1.108, 15.412], [-3.925, 0.478, 15.434], [-8.063, 2.452, 15.418], [-10.88, -3.922, 15.402], [-6.765, 5.548, 15.428], [-12.371, -1.431, 15.33], [-6.6, -0.055, 15.336], [-10.934, 1.746, 15.337], [-13.729, -4.467, 15.345], [-5.332, 3.013, 15.336], [-7.94, -3.185, 15.336], [-4.082, 6.052, 15.338], [-12.943, -2.91, 17.661], [-7.373, -1.647, 17.659], [-11.607, 0.198, 17.626], [-1.779, -0.567, 17.679], [-6.029, 1.446, 17.681], [-10.275, 3.344, 17.628], [-4.686, 4.506, 17.684], [-14.382, -0.396, 17.709], [-8.832, 0.856, 17.658], [-13.054, 2.693, 17.668], [-3.22, 1.968, 17.733], [-7.497, 3.973, 17.701], [-10.161, -2.297, 17.637], [-4.58, -1.079, 17.729], [-2.555, 3.525, 19.96], [-9.479, -0.731, 19.96], [-13.723, 1.204, 19.96], [-3.896, 0.43, 19.96], [-8.139, 2.364, 19.96], [-10.819, -3.826, 19.96], [-6.799, 5.459, 19.96], [-12.271, -1.311, 19.96], [-6.687, -0.15, 19.96], [-10.931, 1.784, 19.96], [-13.611, -4.406, 19.96], [-5.347, 2.944, 19.96], [-8.027, -3.245, 19.96], [-4.007, 6.039, 19.96], [-12.941, -2.858, 22.285], [-7.357, -1.698, 22.285], [-11.601, 0.236, 22.285], [-1.774, -0.537, 22.285], [-6.017, 1.397, 22.285], [-10.261, 3.331, 22.285], [-4.677, 4.492, 22.285], [-14.393, -0.344, 22.285], [-8.809, 0.817, 22.285], [-13.053, 2.751, 22.285], [-3.225, 1.977, 22.285], [-7.469, 3.912, 22.285], [-10.149, -2.278, 22.285], [-4.566, -1.118, 22.285]]}, "work_of_adhesion_is_capped": "The calculated work to part is larger than the metal's own work of cohesion, so the work of adhesion is the latter. The work to part is the interface's, and a margin of under about 0.1 J/m² doesn't settle which would break first.", "run_times": ["search of a film's placings with PET-MAD (134 atoms): 46 s on 16 vCPUs (AMD EPYC).", "r²SCAN+rVV10 relaxation of a slab, 5 runs (56 to 134 atoms): 49 to 221 s each on 16 vCPUs (AMD EPYC)."]}